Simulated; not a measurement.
{"fragment": "Ni(dmap)2", "formula": "NiC10H24N2O2", "covered_by": "I*, 8 in the cell, or 5.1 a nm²", "abbreviations": {"dmap": "1-dimethylamino-2-propoxide, C5H12NO"}, "face": "δ-Ni₂Si(100)", "about": "Part of a network of reactions for the thermal atomic layer deposition of Ni2Si on itself. The slab was cut from the crystal at rev-vdW-DF2's lattice (a = 5.016, b = 3.715, c = 7.040 Å), and is 6.9 Å thick, with its lowest 44% of atoms held and Ni outermost. In rev-vdW-DF2 it had the lowest surface energy, by only 1 to 3%, of 57 endings of 9 low-index faces that aren't polar, each in its smallest cell, at chemical potentials midway between those of the film's equilibria with its two neighbouring solids. In rev-vdW-DF2's tests of this slab with Cl, CO and an adatom, a finer k-mesh than the energies' moved an energy of adsorption by up to 0.007 eV (0.5%), a wider cell (where the site was the same) by 0.009 eV (0.7%), and more held layers by 0.07 eV (5.0%), where the percentages are of those energies' mean size. The film is taken to be this form of the crystal, though it may grow in another, or be amorphous.", "method": "Plane-wave PAW DFT in our DFT code. rev-vdW-DF2 made the structures and vibrations, from starts that learned potentials proposed, and r²SCAN+rVV10, optB88-vdW and RPBE are single points on those structures. optB88-vdW is close kin to rev-vdW-DF2, so their agreement shows little. RPBE has no dispersion, so it binds large fragments too weakly, to the slab and to each other. A star marks what is adsorbed. Energies are electronic, with no zero-point energy unless they say so. PET-MAD ran with D3 dispersion. The slab is Ni72Si36, with its lowest 48 atoms held, in a cell of 1.57 nm² by 27.5 Å, with a dipole correction. Its k-mesh is 2×2 shifted for structures and 2×2 shifted for energies, which are extrapolated from a Gaussian smearing of 0.2 eV. Each energy had a search for lower electronic states. rev-vdW-DF2's also tested for a magnet, and the other methods have spin only where it found one. In a bond or a structure the slab's atoms are marked (s) and the layer's (l), and z is from the slab's highest atom under the layer alone. Atoms count as bonded within 1.22 times the sum of their covalent radii plus 0.1 Å, and hollows of different stacking aren't told apart. Wavenumbers are with the slab held still, so by the reduced mass the stretch of a bond to one of its atoms is too low, by up to about half where that atom is much the lighter. The layer is held still too, so the stretch of a heavy atom's bond to one of its light atoms can be several times too low. The layer's copies are spectators, and whatever the equation names is added to them. Every structure has that same count, which stay whole on the slab but are arranged anew, and its energy is taken against the layer alone, as its own search arranged it, which needn't be the lowest way. What is added can squeeze the spectators into the rest of a small cell, which can cost more than on a wide face at this coverage. Only a metal atom that is added, bare or in a complex, may bond to spectators, and not if one of its ligands is their like. Any other bond to one counts as another species, and so as another step. Whether such a layer would form, or last at a process's temperature, isn't tested here.", "the_layer_alone_in_rev-vdW-DF2": {"copies_by_their_bonds": {"I to 2 Ni": 5, "I to 1 Ni and 1 Si": 3}}, "known_errors": ["Against 9 binding energies of H, O and small molecules on Ru, Rh and Ir, derived from measurements, the mean absolute error was 0.33 eV (29% of the mean size) in rev-vdW-DF2, 0.49 (43%) in r²SCAN+rVV10, 0.33 (29%) in optB88-vdW and 0.29 (25%) in RPBE. In rev-vdW-DF2, all of them were too strong. RPBE's error is mostly that of NH₃ and two alkanes, which it binds too weakly or not at all. In rev-vdW-DF2, 7 differences between them of over 0.2 eV (0.61 on average) were 25% off, and 100% had the right sign. So rev-vdW-DF2 missed our pass mark (0.2 eV and 25%, with differences under 50% off and 85% right in sign). Trends between faces are barely tested. No measured case had a halogen, a precursor or a large ligand, or was on Mo or a compound.", "In all 26 whole reactions that were checked against tabulated enthalpies (of metal halides, carbonyls and RuO₄), all four methods put the way from the gaseous precursor to the film too far uphill, by a mean 1.6 to 1.9 eV a molecule (47% to 57% of the mean size). Their spread doesn't show this error, and how it's shared among the steps is unknown.", "That check is of clean faces. Among spectators only two values were checked, water's binding among O on Ru and CO's barrier to burning among O on Rh (with 0.44 of a layer, against the measured 0.5), and the mean absolute error was 0.18 eV (20% of the mean size) in rev-vdW-DF2, 0.33 (37%) in r²SCAN+rVV10, 0.18 (21%) in optB88-vdW and 0.27 (30%) in RPBE. These are too few for a pass.", "A lower arrangement may exist. A fragment that is no step's reactant has seldom had such a start.", "Of 161 random states and tops on covered faces, a search twice as long from another seed found one lower by over 0.1 eV for 29 (18%), by 1.12 eV at most, and only a higher one for 25. It found one for 1 of the 2 that had none.", "In 14 random cases with no spin in the narrower cells, VASP's r²SCAN+rVV10 gave the saddles' heights over their two ends within 0.008 eV of this program's on average (1.0% of their mean size), and 0.04 eV at worst."], "search": "The learned potential PET-MAD relaxed 56 starts, and then 32 changes to the lowest. The starts brought the free molecule down onto the layer or into a hole in it, or took its poses from the clean face, so a lower form may lie behind a barrier. Some were set aside, as two spectators came within bonding distance (2 starts). Another learned potential relaxed the lowest again. DFT relaxed 4 of the proposed structures.", "reaction": "Ni(dmap)2(g) → Ni(dmap)2*", "its_energy_eV": {"covered": {"rev-vdW-DF2": -1.14, "r²SCAN+rVV10": -1.3, "optB88-vdW": -1.43, "RPBE": 0.03, "range": "1.46 eV, 150% of their mean size (0.29 eV without RPBE)", "signs": "too near zero to tell"}, "clean": {"rev-vdW-DF2": -2.64, "r²SCAN+rVV10": -3.05, "optB88-vdW": -2.81, "RPBE": -0.37}}, "rise_from_the_clean_face_eV": {"rev-vdW-DF2": 1.5, "r²SCAN+rVV10": 1.74, "optB88-vdW": 1.38, "RPBE": 0.4, "range": "1.34 eV, 107% of their mean size (0.36 eV without RPBE)", "signs": "agree"}, "entrance": {"about": "A rough estimate of what it costs to get through the layer. PET-MAD pressed the molecule through the layer onto the slab and lifted it off in several ways, and DFT relaxed only the highest point of the lowest one or two, with the height of its centre held and springs that keep its bonds from stretching far, which can raise it. A point whose layer then moved by over 0.8 Å is passed over, so the easiest way in may be lower. It lay 1.9 Å from the slab. That is no saddle, it includes any rearranging of the layer, and the factor has no entropy. The layer moved by up to 0.5 Å in that relaxation, so a point further in may lie higher.", "above_the_free_molecule_eV": {"rev-vdW-DF2": 0.82, "r²SCAN+rVV10": 0.26, "optB88-vdW": 0.6, "RPBE": 4.03, "range": "3.77 eV, 264% of their mean size (0.56 eV without RPBE)", "signs": "agree"}, "°C": [200, 300, 400], "log10_Boltzmann_factor": {"rev-vdW-DF2": [-8.7, -7.2, -6.1], "r²SCAN+rVV10": [-2.7, -2.2, -1.9], "optB88-vdW": [-6.4, -5.3, -4.5], "RPBE": [-42.9, -35.4, -30.1], "range": [40.2, 33.2, 28.2], "range_without_RPBE": [6.0, 5.0, 4.2]}}, "in_rev-vdW-DF2": {"bonded": "it lies clear of the slab", "bonded_on_the_clean_face": "Ni to 2 Ni; O to 1 Ni (×2)", "bonds_to_the_slab_Å": "none, and the nearest contact is 3.86 Å", "own_bonds_Å": {"C2–C6": 1.52, "Ni1–O8": 1.81, "C6–O8": 1.42, "C6–C9": 1.52, "Ni1–N12": 1.94, "C9–N12": 1.5, "N12–C13": 1.48, "N12–C17": 1.48, "C21–C25": 1.52, "Ni1–O27": 1.81, "C25–O27": 1.42, "C25–C28": 1.52, "Ni1–N31": 1.94, "C28–N31": 1.5, "N31–C32": 1.48, "N31–C36": 1.48}, "bader_charge_e": 0.35, "bader_charges_e": {"Ni1": 0.97, "C2": 0.02, "C6": 0.54, "O8": -0.99, "C9": 0.27, "N12": -0.91, "C13": 0.28, "C17": 0.29, "C21": 0.02, "C25": 0.54, "O27": -0.99, "C28": 0.27, "N31": -0.91, "C32": 0.29, "C36": 0.29}, "work_function_eV": {"the_layer_alone": 5.02, "with_it": 3.87}, "moment_of_the_cell_μB": 0.45, "wavenumbers_cm-1": "32 38 43 45 64 71 82 94 100 132 158 161 186 209 215 224 232 237 255 264 267 273 294 301 309 318 372 380 406 420 425 487 490 501 516 534 549 618 691 817 822 851 853 906 908 922 924 968 970 992 995 1058 1058 1068 1070 1081 1085 1118 1122 1163 1165 1172 1175 1229 1232 1252 1254 1282 1284 1301 1303 1350 1350 1355 1356 1378 1380 1403 1406 1419 1420 1428 1428 1431 1432 1440 1441 1445 1445 1446 1446 1458 1458 2795 2796 2912 2914 2916 2918 2921 2923 2942 2943 2988 2989 3011 3012 3015 3016 3017 3017 3023 3023 3056 3056 3058 3058", "to_the_nearest_spectators_Å": ["H29–I(l) 3.01", "H23–I(l) 3.07", "H11–I(l) 3.14"], "structure_Å": "Ni1 0.00 0.00 5.23; C2 2.89 -2.82 5.31; H3 2.75 -3.05 4.25; H4 3.97 -2.76 5.52; H5 2.47 -3.64 5.91; C6 2.20 -1.51 5.67; H7 2.38 -1.30 6.75; O8 0.80 -1.61 5.44; C9 2.70 -0.34 4.83; H10 3.73 -0.03 5.07; H11 2.64 -0.61 3.77; N12 1.75 0.81 5.05; C13 1.82 1.76 3.91; H14 2.83 2.20 3.86; H15 1.07 2.54 4.06; H16 1.61 1.23 2.98; C17 2.06 1.53 6.30; H18 2.04 0.83 7.15; H19 1.31 2.31 6.45; H20 3.07 1.99 6.23; C21 -2.86 2.83 5.09; H22 -3.92 2.84 5.38; H23 -2.79 2.86 3.99; H24 -2.39 3.74 5.49; C25 -2.14 1.60 5.62; H26 -2.20 1.62 6.74; O27 -0.78 1.63 5.22; C28 -2.73 0.30 5.12; H29 -2.83 0.35 4.02; H30 -3.72 0.06 5.54; N31 -1.76 -0.80 5.43; C32 -1.90 -1.24 6.84; H33 -1.12 -1.99 7.04; H34 -2.90 -1.69 6.99; H35 -1.78 -0.39 7.52; C36 -1.96 -1.95 4.53; H37 -2.98 -2.37 4.67; H38 -1.85 -1.63 3.49; H39 -1.20 -2.71 4.76; I(l) -1.23 0.99 1.55; I(l) -4.64 2.98 1.55; I(l) 0.91 -2.30 1.77"}, "notes": ["Ni(dmap)2* is bound differently on the clean face (Ni to 2 Ni; O to 1 Ni (×2)), so the two faces' values are of unlike states."], "run_times": ["a search for a fragment's layers with the learned potential PET-MAD (126 atoms): 2,285 s on 16 vCPUs (AMD EPYC).", "anneals by molecular dynamics, and relaxations with a learned potential, and not DFT (116 atoms): 137 s on one shared H100.", "relaxations with a learned potential, and not DFT, 2 runs (116 to 155 atoms): 1 to 2 s each on one shared H100.", "rev-vdW-DF2 relaxation of a slab in our DFT code, 8 runs (116 to 155 atoms): 112 to 1,556 s each on 16 vCPUs (AMD EPYC, Intel Xeon).", "rev-vdW-DF2 single point on a slab in our DFT code, with a search for lower electronic states, 7 runs (116 to 155 atoms): 42 to 795 s each on 16 vCPUs (AMD EPYC, Intel Xeon).", "a search for a fragment's poses with the learned potential PET-MAD (147 atoms): 1,994 s on 16 vCPUs (AMD EPYC).", "a search for a fragment's poses among spectators with the learned potential PET-MAD (155 atoms): 1,654 s on 16 vCPUs (AMD EPYC).", "r²SCAN+rVV10 single point on a slab in our DFT code, with a search for lower electronic states, 4 runs (116 to 155 atoms): 223 to 3,004 s each on 16 vCPUs (AMD EPYC).", "optB88-vdW single point on a slab in our DFT code, with a search for lower electronic states, 4 runs (116 to 155 atoms): 68 to 684 s each on 16 vCPUs (AMD EPYC).", "RPBE single point on a slab in our DFT code, with a search for lower electronic states, 4 runs (116 to 155 atoms): 47 to 529 s each on 16 vCPUs (AMD EPYC).", "rev-vdW-DF2 force constants of an adsorbate by finite differences in our DFT code, 7 runs (155 atoms): 2,163 to 2,977 s each on 16 vCPUs (AMD EPYC).", "rev-vdW-DF2 relaxation with a molecule's height held in our DFT code, with the learned potential PET-MAD choosing the steps (155 atoms): 517 s on 16 vCPUs (AMD EPYC)."]}